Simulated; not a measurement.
{"series": "A free film of hexagonal (P-3m1) La2O3 with (10-11) faces, 6 layers of cations thick, in a 2×1 cell, at its crystal's own lattice, with both faces ended alike", "what_changes": "the ending", "about": "These values are gathered from the members' own records, and the series may have further members that aren't given here. A pair of members is compared in the methods that have both. The methods disagree on it if two put it in opposite orders, each by more than any stated margin, and it's otherwise too close to tell if one is within that margin. Signs are counted likewise. A percentage is null where the mean size is within the margin. Agreement between methods doesn't show that they're right.", "quantities": [{"quantity": "the mean surface energy of its two faces, against free H2O at 0 K, in J/m²", "methods_and_checks": ["Single points, in VASP unless another code is named, on r²SCAN+rVV10 structures that the learned potential PET-MAD searched, at 0 K with static nuclei. One-shot HSE06 is HSE06's energy and levels on r²SCAN+rVV10's orbitals, without self-consistency. r²SCAN+rVV10's adsorption energies of water, with no vibrations, against 10 heats measured on oxides' powders: 39% off on average (our mark is 25%), and 10 are too large in size; the changes between them are 59% off (mark 50%), and 26 of 33 go the right way. This missed our marks. r²SCAN+rVV10's adsorption energies of water and ammonia, with no vibrations, against 6 from thermal desorption off single faces of TiO2 and MgO: 24% off on average (our mark is 25%), and 5 are too large in size; the changes between them are 40% off (mark 50%), and 6 of 6 go the right way. This met our marks. r²SCAN+rVV10's surface energies with water, against 7 measured on powders: 62% off on average (our mark is 25%), and 0 are too large in size; the changes between them are 92% off (mark 50%), and 13 of 17 go the right way. This missed our marks. A search with twice the effort, from another seed, found a lower form, by over 0.02 J/m², in 3 of 34 films with an ending or moved ions that keep their phase. The largest gain was 0.09 J/m², or 8% of their mean surface energy. The records give the forms so found, but a film with no such start may have missed as much."], "members": [{"member": "3 × (H2O taken up) on each face", "r²SCAN+rVV10": -0.307, "r²SCAN": -0.409, "PBEsol": -0.349, "LDA": -0.461, "one-shot HSE06": -0.411}, {"member": "5 × (H2O taken up) on each face", "r²SCAN+rVV10": -0.902, "r²SCAN": -0.925, "PBEsol": -0.848, "LDA": -1.162, "one-shot HSE06": -0.83}], "agreement": {"margin": 0.02, "all methods": {"on_each_member's_sign": {"agree": 2, "disagree": 0}, "on_each_pair's_order": {"agree": 1, "disagree": 0}}, "r²SCAN against r²SCAN+rVV10": {"on_each_member's_sign": {"agree": 2, "disagree": 0}, "on_each_pair's_order": {"agree": 1, "disagree": 0}, "mean_difference": -0.0625, "mean_absolute_difference_as_percent_of_the_mean_size": 10.3, "mean_absolute_difference_in_changes_between_members_as_percent_of_their_mean_size": 13.3}, "PBEsol against r²SCAN+rVV10": {"on_each_member's_sign": {"agree": 2, "disagree": 0}, "on_each_pair's_order": {"agree": 1, "disagree": 0}, "mean_difference": 0.006, "mean_absolute_difference_as_percent_of_the_mean_size": 7.9, "mean_absolute_difference_in_changes_between_members_as_percent_of_their_mean_size": 16.1}, "LDA against r²SCAN+rVV10": {"on_each_member's_sign": {"agree": 2, "disagree": 0}, "on_each_pair's_order": {"agree": 1, "disagree": 0}, "mean_difference": -0.207, "mean_absolute_difference_as_percent_of_the_mean_size": 34.2, "mean_absolute_difference_in_changes_between_members_as_percent_of_their_mean_size": 17.8}, "one-shot HSE06 against r²SCAN+rVV10": {"on_each_member's_sign": {"agree": 2, "disagree": 0}, "on_each_pair's_order": {"agree": 1, "disagree": 0}, "mean_difference": -0.016, "mean_absolute_difference_as_percent_of_the_mean_size": 14.6, "mean_absolute_difference_in_changes_between_members_as_percent_of_their_mean_size": 29.6}}}, {"quantity": "the film's energy over the compound's usual crystal, against free H2O at 0 K, in meV per cation", "methods_and_checks": ["Single points, in VASP unless another code is named, on r²SCAN+rVV10 structures that the learned potential PET-MAD searched, at 0 K with static nuclei. One-shot HSE06 is HSE06's energy and levels on r²SCAN+rVV10's orbitals, without self-consistency. r²SCAN+rVV10's adsorption energies of water, with no vibrations, against 10 heats measured on oxides' powders: 39% off on average (our mark is 25%), and 10 are too large in size; the changes between them are 59% off (mark 50%), and 26 of 33 go the right way. This missed our marks. r²SCAN+rVV10's adsorption energies of water and ammonia, with no vibrations, against 6 from thermal desorption off single faces of TiO2 and MgO: 24% off on average (our mark is 25%), and 5 are too large in size; the changes between them are 40% off (mark 50%), and 6 of 6 go the right way. This met our marks. r²SCAN+rVV10's surface energies with water, against 7 measured on powders: 62% off on average (our mark is 25%), and 0 are too large in size; the changes between them are 92% off (mark 50%), and 13 of 17 go the right way. This missed our marks. A search with twice the effort, from another seed, found a lower form, by over 0.02 J/m², in 3 of 34 films with an ending or moved ions that keep their phase. The largest gain was 0.09 J/m², or 8% of their mean surface energy. The records give the forms so found, but a film with no such start may have missed as much."], "members": [{"member": "3 × (H2O taken up) on each face", "r²SCAN+rVV10": -87.4, "r²SCAN": -116.2, "PBEsol": -99.2, "LDA": -131.1, "one-shot HSE06": -117.1}, {"member": "5 × (H2O taken up) on each face", "r²SCAN+rVV10": -256.7, "r²SCAN": -263.3, "PBEsol": -241.2, "LDA": -330.5, "one-shot HSE06": -236.3}], "agreement": {"margin": 3.0, "all methods": {"on_each_member's_sign": {"agree": 2, "disagree": 0}, "on_each_pair's_order": {"agree": 1, "disagree": 0}}, "r²SCAN against r²SCAN+rVV10": {"on_each_member's_sign": {"agree": 2, "disagree": 0}, "on_each_pair's_order": {"agree": 1, "disagree": 0}, "mean_difference": -17.7, "mean_absolute_difference_as_percent_of_the_mean_size": 10.3, "mean_absolute_difference_in_changes_between_members_as_percent_of_their_mean_size": 13.1}, "PBEsol against r²SCAN+rVV10": {"on_each_member's_sign": {"agree": 2, "disagree": 0}, "on_each_pair's_order": {"agree": 1, "disagree": 0}, "mean_difference": 1.85, "mean_absolute_difference_as_percent_of_the_mean_size": 7.9, "mean_absolute_difference_in_changes_between_members_as_percent_of_their_mean_size": 16.1}, "LDA against r²SCAN+rVV10": {"on_each_member's_sign": {"agree": 2, "disagree": 0}, "on_each_pair's_order": {"agree": 1, "disagree": 0}, "mean_difference": -58.8, "mean_absolute_difference_as_percent_of_the_mean_size": 34.1, "mean_absolute_difference_in_changes_between_members_as_percent_of_their_mean_size": 17.8}, "one-shot HSE06 against r²SCAN+rVV10": {"on_each_member's_sign": {"agree": 2, "disagree": 0}, "on_each_pair's_order": {"agree": 1, "disagree": 0}, "mean_difference": -4.65, "mean_absolute_difference_as_percent_of_the_mean_size": 14.6, "mean_absolute_difference_in_changes_between_members_as_percent_of_their_mean_size": 29.6}}}, {"quantity": "the film's gap, in eV", "methods_and_checks": ["Single points, in VASP unless another code is named, on r²SCAN+rVV10 structures that the learned potential PET-MAD searched, at 0 K with static nuclei. One-shot HSE06 is HSE06's energy and levels on r²SCAN+rVV10's orbitals, without self-consistency. The crystals' ionisation energies in HSE06, one-shot or self-consistent, against 9 from photoemission on oxides and GaN: 7% off on average (our mark is 10%), and 3 are too large in size; the changes between them are 71% off (mark 50%), and 24 of 27 go the right way. This missed our marks. A search with twice the effort, from another seed, found a lower form, by over 0.02 J/m², in 3 of 34 films with an ending or moved ions that keep their phase. The largest gain was 0.09 J/m², or 8% of their mean surface energy. The records give the forms so found, but a film with no such start may have missed as much. With hydrogen on the faces, the levels depend on which of several nearly tied arrangements is lowest. In 33 of our first 94 watered films with several forms, those within 0.1 eV of each other differed by over 0.5 eV in the vacuum's step, and by up to 1.9 eV, or 30% of an ionisation energy. One-shot gaps are wider than self-consistent ones by 10% in TiO2, 32% in CeO2, and within 5% of them in our other compounds that had both."], "members": [{"member": "3 × (H2O taken up) on each face", "r²SCAN+rVV10": 4.26, "one-shot HSE06": 5.18}, {"member": "5 × (H2O taken up) on each face", "r²SCAN+rVV10": 4.29, "one-shot HSE06": 5.52}, {"member": "3 × (HF taken up) on each face", "r²SCAN+rVV10": 4.27, "one-shot HSE06": 5.53}], "agreement": {"margin": 0.05, "one-shot HSE06 against r²SCAN+rVV10": {"on_each_member's_sign": {"agree": 3, "disagree": 0}, "on_each_pair's_order": {"agree": 0, "disagree": 0, "too_close_to_tell": 3}, "mean_difference": 1.14, "mean_absolute_difference_as_percent_of_the_mean_size": 26.6, "mean_absolute_difference_in_changes_between_members_as_percent_of_their_mean_size": null}}}, {"quantity": "the crystal's ionisation energy through the film's faces, as their mean, in eV", "methods_and_checks": ["Single points, in VASP unless another code is named, on r²SCAN+rVV10 structures that the learned potential PET-MAD searched, at 0 K with static nuclei. One-shot HSE06 is HSE06's energy and levels on r²SCAN+rVV10's orbitals, without self-consistency. The crystals' ionisation energies in HSE06, one-shot or self-consistent, against 9 from photoemission on oxides and GaN: 7% off on average (our mark is 10%), and 3 are too large in size; the changes between them are 71% off (mark 50%), and 24 of 27 go the right way. This missed our marks. A search with twice the effort, from another seed, found a lower form, by over 0.02 J/m², in 3 of 34 films with an ending or moved ions that keep their phase. The largest gain was 0.09 J/m², or 8% of their mean surface energy. The records give the forms so found, but a film with no such start may have missed as much. With hydrogen on the faces, the levels depend on which of several nearly tied arrangements is lowest. In 33 of our first 94 watered films with several forms, those within 0.1 eV of each other differed by over 0.5 eV in the vacuum's step, and by up to 1.9 eV, or 30% of an ionisation energy. One-shot gaps are wider than self-consistent ones by 10% in TiO2, 32% in CeO2, and within 5% of them in our other compounds that had both."], "members": [{"member": "3 × (H2O taken up) on each face", "r²SCAN+rVV10": 5.36, "one-shot HSE06": 6.08}, {"member": "5 × (H2O taken up) on each face", "r²SCAN+rVV10": 5.76, "one-shot HSE06": 6.48}, {"member": "3 × (HF taken up) on each face", "r²SCAN+rVV10": 6.15, "one-shot HSE06": 6.87}], "agreement": {"margin": 0.05, "one-shot HSE06 against r²SCAN+rVV10": {"on_each_member's_sign": {"agree": 3, "disagree": 0}, "on_each_pair's_order": {"agree": 3, "disagree": 0}, "mean_difference": 0.72, "mean_absolute_difference_as_percent_of_the_mean_size": 12.5, "mean_absolute_difference_in_changes_between_members_as_percent_of_their_mean_size": 0.0}}}, {"quantity": "the energy of the change from the bare film, against free H2O at 0 K, in eV for each (H2O taken up)", "methods_and_checks": ["Single points, in VASP unless another code is named, on r²SCAN+rVV10 structures that the learned potential PET-MAD searched, at 0 K with static nuclei. One-shot HSE06 is HSE06's energy and levels on r²SCAN+rVV10's orbitals, without self-consistency. r²SCAN+rVV10's adsorption energies of water, with no vibrations, against 10 heats measured on oxides' powders: 39% off on average (our mark is 25%), and 10 are too large in size; the changes between them are 59% off (mark 50%), and 26 of 33 go the right way. This missed our marks. r²SCAN+rVV10's adsorption energies of water and ammonia, with no vibrations, against 6 from thermal desorption off single faces of TiO2 and MgO: 24% off on average (our mark is 25%), and 5 are too large in size; the changes between them are 40% off (mark 50%), and 6 of 6 go the right way. This met our marks. r²SCAN+rVV10's surface energies with water, against 7 measured on powders: 62% off on average (our mark is 25%), and 0 are too large in size; the changes between them are 92% off (mark 50%), and 13 of 17 go the right way. This missed our marks. A search with twice the effort, from another seed, found a lower form, by over 0.02 J/m², in 3 of 34 films with an ending or moved ions that keep their phase. The largest gain was 0.09 J/m², or 8% of their mean surface energy. The records give the forms so found, but a film with no such start may have missed as much."], "members": [{"member": "3 × (H2O taken up) on each face", "r²SCAN+rVV10": -2.051, "r²SCAN": -1.942, "PBEsol": -1.756, "LDA": -2.023, "one-shot HSE06": -1.835}, {"member": "5 × (H2O taken up) on each face", "r²SCAN+rVV10": -1.637, "r²SCAN": -1.518, "PBEsol": -1.394, "LDA": -1.692, "one-shot HSE06": -1.387}], "agreement": {"margin": 0.03, "all methods": {"on_each_member's_sign": {"agree": 2, "disagree": 0}, "on_each_pair's_order": {"agree": 1, "disagree": 0}}, "r²SCAN against r²SCAN+rVV10": {"on_each_member's_sign": {"agree": 2, "disagree": 0}, "on_each_pair's_order": {"agree": 1, "disagree": 0}, "mean_difference": 0.114, "mean_absolute_difference_as_percent_of_the_mean_size": 6.2, "mean_absolute_difference_in_changes_between_members_as_percent_of_their_mean_size": 2.4}, "PBEsol against r²SCAN+rVV10": {"on_each_member's_sign": {"agree": 2, "disagree": 0}, "on_each_pair's_order": {"agree": 1, "disagree": 0}, "mean_difference": 0.269, "mean_absolute_difference_as_percent_of_the_mean_size": 14.6, "mean_absolute_difference_in_changes_between_members_as_percent_of_their_mean_size": 12.6}, "LDA against r²SCAN+rVV10": {"on_each_member's_sign": {"agree": 2, "disagree": 0}, "on_each_pair's_order": {"agree": 1, "disagree": 0}, "mean_difference": -0.0135, "mean_absolute_difference_as_percent_of_the_mean_size": 2.3, "mean_absolute_difference_in_changes_between_members_as_percent_of_their_mean_size": 20.0}, "one-shot HSE06 against r²SCAN+rVV10": {"on_each_member's_sign": {"agree": 2, "disagree": 0}, "on_each_pair's_order": {"agree": 1, "disagree": 0}, "mean_difference": 0.233, "mean_absolute_difference_as_percent_of_the_mean_size": 12.6, "mean_absolute_difference_in_changes_between_members_as_percent_of_their_mean_size": 8.2}}}, {"quantity": "the mean surface stress, in N/m", "methods_and_checks": ["Single points, in VASP unless another code is named, on r²SCAN+rVV10 structures that the learned potential PET-MAD searched, at 0 K with static nuclei. One-shot HSE06 is HSE06's energy and levels on r²SCAN+rVV10's orbitals, without self-consistency. It hasn't been checked against measurements. A search with twice the effort, from another seed, found a lower form, by over 0.02 J/m², in 3 of 34 films with an ending or moved ions that keep their phase. The largest gain was 0.09 J/m², or 8% of their mean surface energy. The records give the forms so found, but a film with no such start may have missed as much."], "members": [{"member": "3 × (H2O taken up) on each face", "r²SCAN+rVV10": 0.34}, {"member": "5 × (H2O taken up) on each face", "r²SCAN+rVV10": 1.02}, {"member": "3 × (HF taken up) on each face", "r²SCAN+rVV10": 1.31}]}]}